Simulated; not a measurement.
{"formula": "NiAu2GaO6", "space_group": "C2/c", "property": "electric field gradients and quadrupole couplings", "method": {"name": "r²SCAN+U (U = 2.4 eV on Ni)", "program": "our DFT code", "known_error": "These runs use our DFT code's usual PAW data, as the ground state did."}, "notes": ["The gradients are for atoms at rest. Vzz is the tensor's principal value of largest size. A coupling is the size of eQVzz/h, for the isotope's tabulated quadrupole moment Q (Stone, IAEA, INDC(NDS)-0833, 2021). A site's number counts its element's sites in the structure's order.", "Spin–orbit coupling is left out, which can move the gradients at and beside Au. In our tests it moved some heavy elements' by next to nothing, and Bi's in Bi₂Se₃ by over half.", "The gradients are those of the magnetic state, whose order, uneven filling of the orbitals or slight distortion can give a site a gradient or an asymmetry that the structure's symmetry forbids. Where it makes a site's atoms differ, the largest is given. An NQR line leaves out the hyperfine field of that order, which would split it.", "The remaining notes are on the crystal's structure and ground state.", "In our tests on oxides, the gap in r²SCAN with a U missed measured ones by 0.5 eV on average, and was about as often too wide as too narrow.", "r²SCAN+U can choose the wrong magnetic order, or give one to a crystal that really has none."], "caution": "The crystal's structure or ground state is in some doubt; see the notes after the results.", "values": {"sites": {"Ni": {"Vzz_1e21_V_per_m2": 3.38, "asymmetry": 0.24, "isotope": "61Ni", "quadrupole_coupling_size_MHz": 13.3, "highest_NQR_line_MHz": 6.69}, "Au": {"Vzz_1e21_V_per_m2": 11.5, "asymmetry": 0.72, "Vzz_axis": "at 67° to its shortest bond (to O)", "isotope": "197Au", "quadrupole_coupling_size_MHz": 151, "highest_NQR_line_MHz": 82.0}, "Ga": {"Vzz_1e21_V_per_m2": 7.84, "asymmetry": 0.56, "isotope": "69Ga", "quadrupole_coupling_size_MHz": 32.4, "highest_NQR_line_MHz": 17.0}, "O1": {"Vzz_1e21_V_per_m2": -14.8, "asymmetry": 0.36, "isotope": "17O", "quadrupole_coupling_size_MHz": 9.18, "highest_NQR_line_MHz": 2.69}, "O2": {"Vzz_1e21_V_per_m2": 8.99, "asymmetry": 0.73, "isotope": "17O", "quadrupole_coupling_size_MHz": 5.56, "highest_NQR_line_MHz": 1.54}, "O3": {"Vzz_1e21_V_per_m2": -16.3, "asymmetry": 0.52, "isotope": "17O", "quadrupole_coupling_size_MHz": 10.1, "highest_NQR_line_MHz": 2.89}}}, "structure": {"cell": {"a": 11.226, "b": 7.268, "c": 5.643, "beta": 102}, "sites": [["Ni", "4e", 0, 0.112, 0.25], ["Au", "8f", 0.2418, 0.3628, 0.2415], ["Ga", "4e", 0, 0.7031, 0.25], ["O", "8f", 0.0715, 0.2965, 0.0991], ["O", "8f", 0.0857, 0.0778, 0.6281], ["O", "8f", 0.169, 0.3843, 0.7152]], "relaxed_in": "r²SCAN+U (U = 2.4 eV on Ni)", "starting_structure": "a calculated one from the Alexandria database"}, "ground_state": {"method": "r²SCAN+U", "program": "our DFT code", "energy_above_hull_meV_per_atom": 113, "magnetic_order": "antiferromagnetic"}, "notes_on_the_results": {"notes": ["By Löwdin's projections in our DFT code, Au's d orbitals hold 9.00 electrons, and dxy + dx²−y² − (dxz + dyz)/2 − dz² is +0.19, with z along the axis of Vzz. These counts move charge from anions to cations, so they compare only between sites with like neighbours, and to about 0.03 electron. A positive imbalance makes Vzz more positive, but uneven p orbitals, which aren't counted, often outweigh it.", "The gradient at Au is less sure than the known error says. Those of linear gold(I) were 11 to 38% too small, and those of square-planar gold(III) up to 1.9 mm/s off, most of all where the measured one is near zero.", "The gradient at Ni is less sure than the known error says. In our repeats of gradients over 0.3 × 10²¹ V/m² that passed our other checks, our DFT code's and VASP's sizes differed by over a quarter at 17 of 48 sites of Ni, against 4% of the sites of most other elements.", "The remaining notes are on the crystal's structure and ground state.", "The electrons with a U may settle in several states, and this is the lowest that a search found in this cell."]}, "run_times": {"this_property": ["Our DFT code, r²SCAN+U single point with electric field gradients (40 atoms, 96 k-points, spin-polarised): 47 s on 16 vCPUs (Intel Xeon).", "Our DFT code, r²SCAN+U single point (40 atoms, 96 k-points, spin-polarised): 88 s on 16 vCPUs (AMD EPYC).", "Together these used 36 vCPU-minutes."]}}